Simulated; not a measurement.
{"formula": "La2Rh3Ge5", "space_group": "Ibam", "property": "magnetic ground state among collinear orders", "method": {"name": "r²SCAN", "program": "dft", "known_error": "On metals with no moment on V to Ni or in an f shell in our tests, it told rightly whether a magnet has a net moment or is an antiferromagnet in 4 of 7, gave moments to 7 of 18 that have no magnetic order, and made weak magnets' moments several times too large. Its competing phases and elements may have used one too. Put on one zero, their energies agreed within 0.13 meV per atom in nine of ten, but about one magnetic run in fifty ended in another state."}, "notes": ["The moments are spins alone, and a site's is that within a sphere whose radius is about 0.4 of its atom's shortest bond.", "A label such as Rh1 counts that element's sites, in the structure's order."], "caution": "Some of these results are doubtful; see the notes after them.", "structure": {"cell": {"a": 10.168, "b": 12.177, "c": 6.091}, "sites": [["La", "8j", 0.232, 0.3679, 0], ["Rh", "4a", 0, 0, 0.25], ["Rh", "8j", 0.1085, 0.6397, 0], ["Ge", "4b", 0.5, 0, 0.25], ["Ge", "8g", 0, 0.2258, 0.25], ["Ge", "8j", 0.1553, 0.1013, 0]], "relaxed_in": "r²SCAN", "starting_structure": "a calculated one from the Materials Project"}, "values": {"magnetic_order": "antiferromagnetic", "kind_of_order_is_decided_in_this_method": false, "net_moment_μB_per_formula_unit": 0.0, "site_moments_μB": {"Rh1": [0.18, -0.18]}, "list_of_orders": [{"order": "the ground state's order (spins opposed in half of the Rh1–Rh1 pairs at 7.94 Å)", "energy_meV_per_magnetic_atom": -3.7}, {"order": "no moments", "energy_meV_per_magnetic_atom": 0}]}, "ground_state": {"method": "r²SCAN", "program": "dft", "energy_above_hull_meV_per_atom": 0}, "notes_on_the_results": {"notes": ["By their coarse meshes of k-points, the list's energies can be several meV off.", "The magnetic order is undecided, since the lowest states are too close to rank with confidence. The values are for one of them. Spins are parallel out to 6.09 Å, and opposed in half of the Rh1–Rh1 pairs at 7.93 Å and in half at 8.50 Å. The spins form alternating (110) layers, 7.8 Å apart. Only some starts reach its moments, and DFT often gives such a metal moments that the real one lacks, so this one's may not be real.", "This is the lowest state found from ten collinear starts. The list's distances and energies, per magnetic atom, are from rougher runs with fewer k-points, on the structure relaxed from parallel spins. With the full k-points, and relaxed only where that promised a gain, this state lies 2.9 meV per magnetic atom below parallel spins. The atoms that count as magnetic here are 1/3 of the Rh."]}}